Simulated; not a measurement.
{"formula": "Co2SiO4", "space_group": "Pnma", "property": "the elastic constants, and the bulk, shear and Young's moduli", "method": {"name": "small strains, starting from the crystal as relaxed in MS2", "program": "VASP 6.6.1", "run_in": "MS2", "as_run": ["VASP strained the relaxed crystal, in MS2."], "in_general": "The cell is strained slightly along each independent direction, its atoms are relaxed, and the elastic constants are read from the stresses, in the ground state's own method and magnetic order. The moduli are Hill's means for a dense polycrystal at 0 K. They say how a perfect crystal gives at first, and nothing of when it yields or breaks. Our DFT code, VASP or ABINIT gives the forces and stresses, and our own scripts fit the constants to them. Outside our DFT code they also relax the atoms, and they correct VASP's stress for its cutoff."}, "notes": ["VASP strained the relaxed crystal, in MS2."], "caution": "Some of these results are doubtful; see the notes after them.", "structure": {"cell": {"a": 10.248, "b": 5.983, "c": 4.785}, "sites": [["Co", "4a", 0, 0, 0], ["Co", "4c", 0.2253, 0.25, 0.4925], ["Si", "4c", 0.4059, 0.25, 0.9268], ["O", "4c", 0.0536, 0.25, 0.714], ["O", "4c", 0.4071, 0.25, 0.2669], ["O", "8d", 0.1633, 0.5322, 0.2793]], "relaxed_in": "MS2", "starting_structure": "a measured one from the Crystallography Open Database"}, "values": {"bulk_modulus_in_GPa": null, "shear_modulus_in_GPa": null, "Young's_modulus_in_GPa": null}, "notes_on_the_results": {"notes": ["Stiffness: no reliable result. The energy jumps in a strained cell, as it does where the electrons end in another state, so the stresses give no reliable elastic constants.", "A linear fit to the stresses all the same gives, in GPa, C₁₁ = 199, C₁₂ = 105, C₁₃ = 105, C₂₂ = 220, C₂₃ = 121, C₃₃ = 301, C₄₄ = 58.4, C₅₅ = 63.0, C₆₆ = 47.7 (atoms relaxed under strains of about 1%, x along a and y in the plane of a and b, averaged over magnetic domains). Hill's mean of those gives a bulk modulus of 151 GPa and a shear modulus of 58.8 GPa. These numbers may be far off, and don't count as results."]}, "run_times": {"this_calculation": ["The learned potential PET-OMat, finite-difference Hessian to precondition DFT's relaxation, 13 runs (28 atoms): 27 to 37 s each on 4 vCPUs (AMD EPYC), summing to 6.9 min.", "VASP, MS2 relaxation in a fixed cell for the elastic constants, 12 runs (28 atoms, 64 k-points, spin-polarised): from 74 min (5 steps) to 4.7 h (9 steps) on 32 vCPUs, summing to 33 h.", "VASP, MS2 relaxation in a fixed cell for the elastic constants, unconverged (28 atoms, 64 k-points, spin-polarised, 26 steps): 8.9 h on 32 vCPUs (AMD EPYC).", "VASP, MS2 single point for the elastic constants (28 atoms, 64 k-points, spin-polarised): 63 min on 16 vCPUs (Intel Xeon).", "VASP, MS2 relaxation in a fixed cell for the elastic constants, unfinished (28 atoms, 64 k-points, spin-polarised): 10 h on 32 vCPUs (AMD EPYC).", "Together these used 1670 vCPU-hours."]}}